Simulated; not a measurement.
{"formula": "Rb2SnBr5Cl", "space_group": "I4mm", "property": "Bader charges", "method": {"name": "r²SCAN+rVV10, with Bader's analysis of the density", "program": "our DFT code", "known_error": "In our tests on over 100 crystals, our DFT code's and VASP's mean charges of an element differed by 0.01 e in the median, and by about 0.3 e at most, in perchlorates, where our DFT code's match a calculation with all the electrons."}, "notes": ["A Bader charge is not an oxidation state: in a salt it's usually smaller, and in an alloy it also counts how the atoms share the space.", "Our own script averages the atoms' charges, and gives any maximum of the density on a bond between two like atoms of a non-metal or metalloid to those atoms.", "The values leave out spin–orbit coupling.", "The remaining notes are on the crystal's structure and ground state.", "The gap of a halide in r²SCAN+rVV10 is typically 25 to 35% too narrow, by our tests."], "values": {"mean_charges_e": {"Rb": 0.87, "Sn": 1.85, "Br": -0.59, "Cl": -0.66}, "mean_basin_volumes_Å3": {"Rb": 29.0, "Sn": 13.9, "Br": 37.0, "Cl": 33.0}}, "structure": {"cell": {"a": 7.458, "c": 10.429}, "sites": [["Rb", "4b", 0, 0.5, 0], ["Sn", "2a", 0, 0, 0.2489], ["Br", "2a", 0, 0, 0.4992], ["Br", "8c", 0.2476, 0.2476, 0.2498], ["Cl", "2a", 0, 0, 0.0133]], "relaxed_in": "r²SCAN+rVV10", "starting_structure": "a calculated one from the Alexandria database"}, "ground_state": {"method": "r²SCAN+rVV10", "program": "our DFT code", "energy_above_hull_meV_per_atom": 3, "magnetic_order": "none"}, "run_times": {"this_property": ["Our DFT code, r²SCAN+rVV10 single point with Bader charges (9 atoms, 5×5×5 k-mesh): 35 s on 4 vCPUs (Intel Xeon)."]}}